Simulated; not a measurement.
{"formula": "Mg3Si9B36C", "space_group": "R3m", "property": "band gap under pressure", "method": {"name": "r²SCAN, from cells of slightly less and more volume with the shape and atoms relaxed, at 0 K", "program": "dft", "known_error": "In our tests of r²SCAN on nine mostly stiff crystals without moments, the gap's dE/d ln V was on average 1.0 eV from the measured one and its dE/dP 7 meV per GPa, though a soft crystal's error per GPa can be many times that."}, "notes": ["The remaining notes are on the crystal's structure and ground state.", "The gap in r²SCAN is typically 20 to 30% too narrow, by our tests."], "caution": "Some of these results are doubtful; see the notes after them.", "values": {"gap_slope_with_pressure_meV_per_GPa": 2.9, "gap_slope_with_log_volume_eV": -0.5, "least_direct_gap_slope_with_log_volume_eV": -0.5, "hydrostatic_bulk_modulus_GPa": 168}, "structure": {"cell": {"a": 10.084, "c": 16.382}, "sites": [["Mg", "9b", 0.1653, 0.8347, 0], ["Si", "3a", 0, 0, 0.1011], ["Si", "3a", 0, 0, 0.2445], ["Si", "3a", 0, 0, 0.6257], ["Si", "9b", 0.132, 0.868, 0.2769], ["Si", "9b", 0.2027, 0.7973, 0.7303], ["B", "9b", 0.0969, 0.9031, 0.5676], ["B", "9b", 0.1482, 0.8518, 0.4004], ["B", "9b", 0.1901, 0.8099, 0.6062], ["B", "9b", 0.2474, 0.7526, 0.4404], ["B", "18c", 0.0034, 0.1765, 0.8694], ["B", "18c", 0.0084, 0.3035, 0.5539], ["B", "18c", 0.0438, 0.3714, 0.4519], ["B", "18c", 0.1557, 0.4876, 0.1384], ["C", "3a", 0, 0, 0.7371]], "relaxed_in": "r²SCAN", "starting_structure": "a calculated one from the Materials Project"}, "ground_state": {"method": "r²SCAN", "program": "dft", "energy_above_hull_meV_per_atom": 0, "band_gap_eV": 1.22, "magnetic_order": "none"}, "notes_on_the_results": {"notes": ["With 2% less and more volume (steps of 0.02 in ln V), and the shape and atoms relaxed, the pressure changes by +3.52 and −3.22 GPa, which is a bulk modulus of 168 GPa. Each 1% of volume changes a by 0.31% and c by 0.39%.", "The r²SCAN gap changes by +12 meV when squeezed and by −7 meV when stretched, so dE/d ln V is −0.50 eV and dE/dP is 2.9 meV per GPa. The two sides differ, so that slope is rough.", "The gap stays direct, so the least direct gap has nearly the same slope.", "A slope of under 1 eV in the volume is within the method's error, so even its sign is unsure."]}, "run_times": {"this_property": ["r²SCAN relaxation in a fixed cell, 3 runs (49 atoms, 108 k-points): from 78 s (2 steps) to 2.8 min (6 steps) on 4 vCPUs (Intel Xeon), summing to 5.9 min.", "r²SCAN relaxation in a fixed cell, 2 runs (49 atoms, 108 k-points): 36 s (3 steps) and 42 s (5 steps) on 16 vCPUs (AMD EPYC).", "r²SCAN single point with band energies, 3 runs (49 atoms, 3×3×3 k-mesh, bands at 25 k-points): 16 to 19 s each on 16 vCPUs (AMD EPYC), summing to 52 s.", "Together these used 58 vCPU-minutes."]}}